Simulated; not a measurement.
{"formula": "RbOs2O6", "space_group": "Fd-3m", "property": "surface energy and work function", "of": {"face": "(1 1 1)", "termination": "half a plane of Os, with Rb at 0.73 Å beneath it as cut"}, "method": {"name": "r²SCAN on a slab", "program": "dft", "known_error": "In our r²SCAN tests on four faces of Fe and Ni, work functions were 0.25 to 1.0 eV too low, and Fe's mean surface energy matched measurement; other magnets' are untested."}, "notes": ["The slab was started in the crystal's magnetic order, and no other was tried at the face.", "The surface stress is rough: in our test on one face of a metal, it went from 0.8 to 1.9 N/m with the mesh and the thickness.", "The moments are sizes, for each element's outermost atoms, however deep those lie. Each is within a sphere whose radius is about 0.4 of its atom's shortest bond, so a change in that bond at the face changes the value by that alone.", "The cut leaves half of one plane on each side, and a face that ends in a whole plane can have very different values.", "The cut breaks 27.1 Rb–O (3.04 to 3.64 Å) and 6.8 Os–O (1.90 to 1.92 Å) bonds per nm², for the two new faces together.", "The slab is bare and stoichiometric. A learned potential (PET-OMat) chose its cut and starting positions, from which r²SCAN relaxed it. A reconstruction may have been missed, and no other thickness was tried.", "The values leave out spin–orbit coupling.", "The remaining notes are on the crystal's structure and ground state.", "Without a U, r²SCAN can turn an insulating oxide or halide with moments into a metal.", "The magnetic orders were compared without spin–orbit coupling, which is strong on Os, and can change which is lowest.", "r²SCAN can give a metal moments that are too large, or that the real one lacks, and can choose the wrong order."], "caution": "Some of these results are doubtful; see the notes after them.", "structure": {"origin_choice": 2, "cell": {"a": 10.113}, "sites": [["Rb", "8a", 0.125, 0.125, 0.125], ["Os", "16d", 0.5, 0.5, 0.5], ["O", "48f", 0.434, 0.125, 0.125]], "relaxed_in": "r²SCAN", "starting_structure": "a measured one from the Crystallography Open Database", "slab": {"atoms": 72, "thickness_A": 11.7, "surface_cell": {"a": 7.15, "b": 12.38, "gamma": 90.0}}}, "values": {"surface_energy_J_per_m2": 0.83, "work_function_eV": 4.68, "tensile_surface_stress_averaged_over_directions_N_per_m": -0.7, "outer_atoms_move_out_from_slab_middle_A": {"Os": -0.5}, "moment_within_spheres_of_topmost_atoms_μB": {"Os": 0.73}, "their_moment_within_spheres_in_the_crystal_μB": {"Os": 0.66}}, "ground_state": {"method": "r²SCAN", "program": "dft", "energy_above_hull_meV_per_atom": 0, "magnetic_order": "antiferromagnetic"}, "notes_on_the_results": {"notes": ["Another cut of this face gives 0.9 J/m², as the mean of its two sides.", "Another cut of this face, which the learned potential puts about as low or lower, wasn't calculated to the end or failed a check.", "The remaining notes are on the crystal's structure and ground state.", "In its magnetic order, a distortion shifts atoms by up to 0.08 Å, which is averaged out in the structure that is given.", "Spin–orbit coupling takes the ground state's density of states at the Fermi level from 0.25 to 0.33 per eV per atom."]}, "run_times": {"this_property": ["The learned potential PET-OMat, first guess at the structure, which DFT may not use (36 atoms): 10 s on 4 vCPUs (AMD EPYC).", "The learned potential PET-OMat, screening and relaxations of candidate slabs, 4 runs: from 2.4 min (at most 96 atoms, 1 face) to 6.3 min (at most 163 atoms, 3 faces) on 16 vCPUs, summing to 15 min.", "r²SCAN relaxation in a fixed cell, 6 runs (spin-polarised, cell with vacuum): from 14 min (72 atoms, 18 k-points, 15 steps) to 63 min (108 atoms, 12 k-points, 20 steps) on 16 vCPUs, summing to 2.7 h.", "r²SCAN single point, 9 runs (spin-polarised): from 1.7 min (36 atoms, 448 k-points) to 19 min (108 atoms, 30 k-points, cell with vacuum) on 16 vCPUs (Intel Xeon), summing to 90 min.", "Together these used 71 vCPU-hours.", "These runs were for 6 cuts of its faces together."]}}